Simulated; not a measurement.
{"material": "amorphous Hf₃₉Zr₃₆La₂₅ oxide", "nominal_atomic_percent": {"Hf": 13.57, "La": 8.7, "O": 65.22, "Zr": 12.52}, "how_its_cells_were_made": "The learned potential PET-MAD-S 1.6 cooled 6 melts of about 101 atoms (starting temperature 4400 to 4500 K) at 96 to 99 K/ps, with its pressure corrected to DFT's, to 45% of their starting temperature, and then to 300 K in a few ps. VASP, in r²SCAN+rVV10 without spin, then relaxed each glass's atoms and volume at 0 K. Springs kept the hot anions from pairing. So fast a quench leaves more disorder than a real glass has, and the composition may really crystallise or unmix.", "cell": "Number 5 of 6. One cell's values scatter about the glass's.", "atoms_in_the_cell": {"Hf": 13, "La": 10, "O": 67, "Zr": 13}, "structure": {"method": "A learned potential's quench, last relaxed in r²SCAN+rVV10 by our DFT code.", "cubic_cell_side_angstrom": 11.1, "positions_angstrom": {"Hf": [[10.95, 1.2, 4.71], [5.55, 4.2, 6.04], [5.61, 7.11, 0.33], [0.31, 2.6, 7.69], [10.2, 10.0, 8.7], [1.25, 8.08, 10.69], [10.69, 4.71, 9.95], [7.74, 4.19, 1.38], [7.18, 4.63, 8.72], [9.46, 9.37, 5.21], [4.61, 10.34, 0.68], [4.08, 6.94, 5.37], [0.08, 2.57, 1.7]], "La": [[7.24, 0.87, 6.65], [2.1, 4.04, 4.52], [10.36, 6.55, 6.98], [3.12, 5.35, 8.48], [4.92, 2.29, 9.66], [8.45, 1.68, 10.23], [8.01, 0.82, 2.86], [4.71, 2.0, 3.07], [10.87, 6.43, 3.01], [7.25, 7.11, 3.44]], "O": [[3.45, 4.14, 10.47], [8.62, 5.05, 3.23], [4.12, 2.73, 5.25], [0.76, 4.32, 2.54], [5.04, 1.46, 7.46], [6.05, 0.21, 10.45], [5.87, 10.95, 2.16], [0.28, 9.41, 0.83], [8.61, 9.18, 3.32], [10.48, 11.09, 2.63], [0.76, 4.61, 8.1], [6.64, 5.89, 1.56], [9.45, 7.4, 1.38], [4.92, 7.2, 7.31], [7.11, 5.44, 6.86], [9.09, 0.33, 4.97], [6.89, 3.54, 10.72], [10.34, 8.89, 7.16], [1.26, 1.58, 3.15], [3.51, 8.5, 4.17], [7.29, 8.35, 0.29], [3.9, 6.32, 1.05], [0.83, 3.81, 0.13], [10.64, 5.03, 5.21], [9.25, 2.65, 1.15], [10.98, 6.81, 9.82], [1.44, 6.71, 1.17], [7.96, 7.98, 8.62], [8.39, 10.97, 0.69], [3.35, 10.73, 5.27], [5.16, 4.22, 8.1], [7.84, 9.67, 6.31], [2.54, 6.3, 3.8], [6.01, 0.41, 4.64], [1.42, 2.04, 5.93], [5.8, 8.33, 5.0], [6.61, 6.17, 9.99], [2.8, 7.5, 9.46], [0.86, 1.04, 0.41], [9.05, 5.49, 8.78], [5.87, 9.53, 7.99], [7.38, 2.66, 8.34], [2.62, 8.01, 6.62], [3.07, 10.64, 8.12], [3.48, 0.67, 10.86], [9.89, 2.58, 3.58], [3.46, 10.91, 2.5], [10.0, 2.48, 6.23], [10.13, 2.98, 9.22], [3.46, 5.14, 6.18], [0.01, 0.72, 8.49], [11.1, 7.86, 4.95], [5.5, 5.65, 4.64], [0.99, 9.69, 9.46], [6.75, 2.78, 2.4], [5.0, 8.84, 10.3], [7.14, 3.11, 5.34], [2.31, 2.07, 8.43], [9.45, 9.04, 10.3], [5.04, 8.46, 2.05], [0.34, 10.49, 5.37], [8.37, 10.94, 8.71], [2.76, 9.19, 0.7], [3.36, 3.7, 2.44], [8.52, 7.37, 5.53], [9.22, 5.14, 0.2], [1.39, 8.97, 3.06]], "Zr": [[8.73, 7.04, 10.44], [1.83, 0.48, 9.66], [6.93, 7.93, 6.87], [3.01, 7.77, 2.3], [2.52, 4.76, 1.04], [1.38, 10.75, 1.97], [7.05, 9.67, 9.73], [3.94, 8.81, 8.29], [9.02, 3.85, 4.85], [9.47, 9.46, 1.38], [3.32, 1.12, 6.6], [4.96, 10.0, 3.9], [1.68, 9.04, 5.12]]}}, "density": {"method": "The volume that VASP's r²SCAN+rVV10 gave after the learned potential's quench.", "known_error": "It was 4% from the measured density (root mean square) in 45 oxide glasses and dense films.", "g_per_cm3": 7.24}, "thermal_conductivity": {"method": "Calculated by the harmonic theory of Allen and Feldman, in r²SCAN+rVV10 without spin, by our plane-wave PAW DFT code. That relaxed the cell's atoms again at its volume, to 0.003 eV/Å, and found its force constants by perturbation theory, at 500 eV and Γ. They were interpolated to 4×4×4 wavevectors, with the long-ranged forces of the Born charges. A mode's diffusivity sums its couplings to the others by the heat flux, and we gave that sum's delta function a Gaussian's standard deviation of 1 meV, which is four spacings of the lower half of the modes. The modes have Bose–Einstein statistics, and the structure is frozen at every temperature. Anharmonicity, the long free paths of sound waves, any electrons' heat and a film's interfaces are left out.", "known_error": "It usually reads low, and it failed its check on films. For about 55 bulk oxide glasses at room temperature, it gave a median 0.8 of the measured value, and 0.65 to 1.1 for eight in ten. About a quarter of those were measured as diffusivities, which we multiplied by our own heat capacities. For 19 oxide and nitride films the median was 0.8 too, but that range was 0.5 to 1.6, and it predicted the changes between one laboratory's films no better than assuming none. In–Zn and In–Ga–Zn oxides read 0.45 to 0.75, and no oxide of Hf or Zr could be checked. Other temperatures are nearly unchecked, and the cold values can be much lower still, as Si₃N₄'s was at 100 K.", "at_300_k_w_per_m_k": 0.876, "along_x_y_and_z_at_300_k_w_per_m_k": [0.827, 0.915, 0.886], "by_temperature_w_per_m_k": {"100 K": 0.438, "150 K": 0.609, "200 K": 0.732, "250 K": 0.817, "300 K": 0.876, "400 K": 0.946, "500 K": 0.985, "600 K": 1.01}}, "dielectric_response": {"method": "Perturbation theory in r²SCAN+rVV10 by our DFT code, on a shifted 2×2×2 mesh, with the ions' part from the harmonic modes at Γ. One soft mode can dominate that part in a cell.", "known_error": "These weren't themselves checked against measurements. In 356 oxide cells both constants were a median 2% above those of a method in VASP, whose static constant erred by about 25% against measured oxides. That one was 1.6 to 1.8 times too high for five of nine films with much La or Zr, and only 0.4 to 0.6 of the four highest measured constants, those of Nb₂O₅, SrTa₂O₆, LaLuO₃ and a bismuth borate.", "electronic_dielectric_constant": 4.51, "static_dielectric_constant": 23.7, "mean_born_charges_e": {"Hf": 4.99, "La": 4.33, "O": -2.58, "Zr": 4.98}}, "run_times": ["r²SCAN+rVV10 relaxation, perturbation theory with a field and Allen–Feldman sums in our DFT code (103 atoms): 785 s on 16 vCPUs (AMD EPYC)."]}